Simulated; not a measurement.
{"formula": "Tb(OH)2Cl", "space_group": "P2_1/m", "property": "infrared spectrum", "method": {"name": "r²SCAN, from the harmonic vibrations at Γ and the Born charges", "program": "our DFT code", "known_error": "In our tests of r²SCAN on 200 measured infrared and Raman lines of 41 crystals, half of the frequencies were within 1.6% and nine in ten within 7%, soft ones worst, but no intensity was compared with a measurement; none of those tests used our PAW files with 4f in the core."}, "notes": ["By symmetry, the optical modes are 12Ag + 6Bg, seen in Raman spectra alone; and 5Au + 10Bu, seen in infrared spectra alone.", "Only a few kinds of bond are examined in naming a mode's motion, so it may also stretch others.", "The lines are at their harmonic, transverse frequencies. Stability away from Γ wasn't calculated. Intensities are areas, averaged over directions and for a mole of the formula as it's written. A relative one has the largest as 100, and is null where symmetry forbids the line. Brackets give the direction of the field that is absorbed. Only the main shares of the kinetic energy are given.", "Harmonic stretches of bonds to H lie several per cent above the real ones.", "The remaining notes are on the crystal's structure and ground state.", "Tb is calculated as trivalent, with its 4f electrons held in the core, so their moment and levels are left out. Its PAW file is pslibrary's, regenerated with an added f projector that was set by agreement with VASP.", "Tb's filled 4f level can really lie above the anions' bands, and narrow the gap greatly.", "The gap in r²SCAN is usually too narrow, unless a real 4f level lies inside it."], "caution": "Some of these results are doubtful; see the notes after them.", "structure": {"cell": {"a": 6.183, "b": 3.656, "c": 6.654, "beta": 108.07}, "sites": [["Tb", "2e", 0.2094, 0.25, 0.383], ["O", "2e", 0.0538, 0.25, 0.6611], ["O", "2e", 0.603, 0.25, 0.4117], ["H", "2e", 0.156, 0.25, 0.8045], ["H", "2e", 0.6209, 0.25, 0.2724], ["Cl", "2e", 0.7365, 0.25, 0.9309]], "relaxed_in": "r²SCAN", "starting_structure": "a measured one from the Crystallography Open Database"}, "values": {"infrared_active_lines": 15, "strongest_line_cm-1": 3723, "its_intensity_km_per_mol": 614, "total_intensity_km_per_mol": 2846, "highest_polar_longitudinal_frequency_cm-1": 3742, "lines": [{"frequency_cm-1": 98, "symmetry": "Bu (⊥ b)", "relative_intensity": 10, "raman_active": false, "kinetic_energy": "Cl 82%, Tb 16%"}, {"frequency_cm-1": 102, "symmetry": "Ag", "relative_intensity": null, "raman_active": true, "kinetic_energy": "Tb 86%"}, {"frequency_cm-1": 109, "symmetry": "Bg", "relative_intensity": null, "raman_active": true, "kinetic_energy": "Tb 91%"}, {"frequency_cm-1": 135, "symmetry": "Au (∥ b)", "relative_intensity": 19, "raman_active": false, "kinetic_energy": "Cl 83%, Tb 16%"}, {"frequency_cm-1": 150, "symmetry": "Bg", "relative_intensity": null, "raman_active": true, "kinetic_energy": "Cl 91%"}, {"frequency_cm-1": 150, "symmetry": "Ag", "relative_intensity": null, "raman_active": true, "kinetic_energy": "Cl 83%"}, {"frequency_cm-1": 164, "symmetry": "Ag", "relative_intensity": null, "raman_active": true, "kinetic_energy": "Tb 74%, Cl 18%"}, {"frequency_cm-1": 178, "symmetry": "Bu (⊥ b)", "relative_intensity": 24, "raman_active": false, "kinetic_energy": "Cl 77%, Tb 19%"}, {"frequency_cm-1": 194, "symmetry": "Ag", "relative_intensity": null, "raman_active": true, "kinetic_energy": "Cl 79%, Tb 16%"}, {"frequency_cm-1": 275, "symmetry": "Au (∥ b)", "relative_intensity": 41, "raman_active": false, "kinetic_energy": "O 80%", "motion": "shifts OH groups"}, {"frequency_cm-1": 286, "symmetry": "Bu (⊥ b)", "relative_intensity": 35, "raman_active": false, "kinetic_energy": "O 81%", "motion": "shifts OH groups"}, {"frequency_cm-1": 300, "symmetry": "Ag", "relative_intensity": null, "raman_active": true, "kinetic_energy": "O 81%", "motion": "shifts OH groups"}, {"frequency_cm-1": 309, "symmetry": "Au (∥ b)", "relative_intensity": 3, "raman_active": false, "kinetic_energy": "O 94%", "motion": "shifts OH groups"}, {"frequency_cm-1": 327, "symmetry": "Bg", "relative_intensity": null, "raman_active": true, "kinetic_energy": "O 98%", "motion": "shifts OH groups"}, {"frequency_cm-1": 344, "symmetry": "Bu (⊥ b)", "relative_intensity": 14, "raman_active": false, "kinetic_energy": "O 86%", "motion": "shifts OH groups"}, {"frequency_cm-1": 357, "symmetry": "Bg", "relative_intensity": null, "raman_active": true, "kinetic_energy": "O 97%", "motion": "shifts OH groups"}, {"frequency_cm-1": 378, "symmetry": "Ag", "relative_intensity": null, "raman_active": true, "kinetic_energy": "O 94%", "motion": "shifts OH groups"}, {"frequency_cm-1": 388, "symmetry": "Bu (⊥ b)", "relative_intensity": 11, "raman_active": false, "kinetic_energy": "O 83%", "motion": "shifts OH groups"}, {"frequency_cm-1": 406, "symmetry": "Ag", "relative_intensity": null, "raman_active": true, "kinetic_energy": "O 92%", "motion": "shifts OH groups"}, {"frequency_cm-1": 430, "symmetry": "Ag", "relative_intensity": null, "raman_active": true, "kinetic_energy": "O 92%", "motion": "shifts OH groups"}, {"frequency_cm-1": 460, "symmetry": "Bu (⊥ b)", "relative_intensity": 9, "raman_active": false, "kinetic_energy": "O 88%", "motion": "shifts OH groups"}, {"frequency_cm-1": 575, "symmetry": "Au (∥ b)", "relative_intensity": 97, "raman_active": false, "kinetic_energy": "H 94%", "motion": "turns OH groups"}, {"frequency_cm-1": 602, "symmetry": "Bg", "relative_intensity": null, "raman_active": true, "kinetic_energy": "H 99%", "motion": "turns OH groups"}, {"frequency_cm-1": 721, "symmetry": "Ag", "relative_intensity": null, "raman_active": true, "kinetic_energy": "H 95%", "motion": "turns OH groups"}, {"frequency_cm-1": 728, "symmetry": "Au (∥ b)", "relative_intensity": 0, "raman_active": false, "kinetic_energy": "H 94%", "motion": "turns OH groups"}, {"frequency_cm-1": 732, "symmetry": "Bu (⊥ b)", "relative_intensity": 64, "raman_active": false, "kinetic_energy": "H 90%", "motion": "turns OH groups"}, {"frequency_cm-1": 739, "symmetry": "Bg", "relative_intensity": null, "raman_active": true, "kinetic_energy": "H 98%", "motion": "turns OH groups"}, {"frequency_cm-1": 788, "symmetry": "Bu (⊥ b)", "relative_intensity": 13, "raman_active": false, "kinetic_energy": "H 92%", "motion": "turns OH groups"}, {"frequency_cm-1": 816, "symmetry": "Ag", "relative_intensity": null, "raman_active": true, "kinetic_energy": "H 91%", "motion": "turns OH groups"}, {"frequency_cm-1": 3709, "symmetry": "Ag", "relative_intensity": null, "raman_active": true, "kinetic_energy": "H 94%", "motion": "stretches O–H"}, {"frequency_cm-1": 3710, "symmetry": "Bu (⊥ b)", "relative_intensity": 23, "raman_active": false, "kinetic_energy": "H 94%", "motion": "stretches O–H"}, {"frequency_cm-1": 3723, "symmetry": "Bu (⊥ b)", "relative_intensity": 100, "raman_active": false, "kinetic_energy": "H 94%", "motion": "stretches O–H"}, {"frequency_cm-1": 3726, "symmetry": "Ag", "relative_intensity": null, "raman_active": true, "kinetic_energy": "H 94%", "motion": "stretches O–H"}]}, "ground_state": {"method": "r²SCAN", "program": "our DFT code", "energy_above_hull_meV_per_atom": 0, "magnetic_order_without_4f_moments": "none"}, "notes_on_the_results": {"notes": ["The second strongest line, at 575 cm⁻¹, is 97% as strong as the strongest, so a small error could make them change places.", "The Born charges, as means over directions and each element's atoms, are 3.74 for Tb, −1.71 for O, 0.47 for H and −1.26 for Cl. A line's dipole needn't follow from the mean Born charges, since their principal values run from −2.03 to −1.26 for O and from −1.55 to −0.89 for Cl."]}, "run_times": {"this_property": ["Our DFT code, r²SCAN DFPT Γ-point phonons, permittivity and Born charges with their ground state (12 atoms, 60 k-points, 160-point k-mesh for the field's response in a reduced basis, 480-point k-mesh for the sum of the electric susceptibility): 2.2 min on 16 vCPUs (AMD EPYC)."]}}